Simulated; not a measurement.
{"formula": "KMn(CO3)(PO4)", "space_group": "P2_1", "property": "magnetic ground state among collinear orders", "method": {"name": "r²SCAN+U (U = 1.7 eV on Mn)", "program": "dft", "known_error": "On oxides and halides with a U in our tests, it told rightly whether a magnet has a net moment or is an antiferromagnet in 158 of 184, missed measured ordered moments by 0.3 μB on average, and gave an order to 10 of 11 that really have none. Its competing phases and elements may have used any of our builds. Put on one zero, their energies agreed within 0.13 meV per atom in nine of ten, but about one magnetic run in fifty ended in another state."}, "notes": ["The moments are spins alone, and a site's is that within a sphere whose radius is about 0.4 of its atom's shortest bond.", "A label such as O2 counts that element's sites, in the structure's order.", "In our tests on oxides, the gap in r²SCAN with a U missed measured ones by 0.5 eV on average, and was about as often too wide as too narrow."], "caution": "Some of these results are doubtful; see the notes after them.", "structure": {"cell": {"a": 4.973, "b": 6.112, "c": 9.445, "beta": 99.17}, "sites": [["K", "2a", 0.0991, 0, 0.1689], ["Mn", "2a", 0.273, 0.9664, 0.6553], ["C", "2a", 0.4625, 0.9663, 0.9007], ["P", "2a", 0.3048, 0.4654, 0.563], ["O", "2a", 0.0996, 0.4647, 0.4259], ["O", "2a", 0.1994, 0.9648, 0.851], ["O", "2a", 0.2703, 0.2727, 0.6632], ["O", "2a", 0.2719, 0.6595, 0.6625], ["O", "2a", 0.3993, 0.4652, 0.2072], ["O", "2a", 0.4055, 0.9661, 0.4763], ["O", "2a", 0.4372, 0.4682, 0.9724]], "relaxed_in": "r²SCAN+U (U = 1.7 eV on Mn)", "starting_structure": "a calculated one from the Alexandria database"}, "values": {"magnetic_order": "antiferromagnetic", "kind_of_order_is_decided_in_this_method": true, "net_moment_μB_per_formula_unit": 0.0, "site_moments_μB": {"Mn": [2.69, -2.69], "O2": [0.05, -0.05], "O5": [0.06, -0.06]}, "list_of_orders": [{"order": "the ground state's order (spins opposed in half of the Mn–Mn pairs at 4.77 Å, none at 4.97 Å, half at 5.02 Å and half at 7.22 Å)", "energy_meV_per_magnetic_atom": -5.3}, {"order": "spins opposed in all of the Mn–Mn pairs at 4.77 Å, none at 4.97 Å, all at 5.02 Å and all at 7.22 Å", "energy_meV_per_magnetic_atom": -4.8}, {"order": "spins opposed in all of the Mn–Mn pairs at 4.77 Å, none at 4.97 Å, all at 5.02 Å and none at 7.22 Å", "energy_meV_per_magnetic_atom": -4.7}, {"order": "spins opposed in half of the Mn–Mn pairs at 4.77 Å, all at 4.97 Å, half at 5.02 Å and half at 7.22 Å", "energy_meV_per_magnetic_atom": -4.7}, {"order": "parallel spins", "energy_meV_per_magnetic_atom": 0}]}, "ground_state": {"method": "r²SCAN+U", "program": "dft", "energy_above_hull_meV_per_atom": 0}, "notes_on_the_results": {"notes": ["By their coarse meshes of k-points, the list's energies can be several meV off.", "Spins are opposed in half of the Mn–Mn pairs at 4.77 Å and in none at 4.97 Å. The spins form alternating (012) layers, 3.7 Å apart.", "This is the lowest state found from 11 collinear starts. The list's distances and energies, per Mn, are from rougher runs with fewer k-points, on the structure relaxed from parallel spins. With the full k-points, and relaxed only where that promised a gain, this state lies 5.0 meV per Mn below parallel spins. Relaxing this order promised next to no gain, so its structure is the one to which the parallel start relaxed. The list leaves out further states, from −2.7 up."]}}